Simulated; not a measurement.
{"material": "KNbO₃/CaZrO₃ on SrTiO₃(001)", "family": "junctions of perovskite oxides", "design": {"substrate": "SrTiO3", "face": "001", "first": "KNbO3", "second": "CaZrO3"}, "junction": "KNbO₃/CaZrO₃ on SrTiO₃(001)", "structure": "perovskite", "substrate": "SrTiO₃", "face": "(001)", "method": {"program": "dft", "version": "0.2.0 for most permittivities and relaxations of superlattices", "settings": "PAW at 520 eV. Each layer is relaxed in r²SCAN as a strained bulk crystal. Its band edges are those of a dielectric-dependent hybrid, which is PBE0 with its share of exact exchange set once to the inverse of the layer's electronic permittivity in r²SCAN. r²SCAN adds the shifts from a finer k-mesh and from spin–orbit coupling. The potentials at the atoms of an r²SCAN superlattice line up the two layers, whose middles are held while the interfaces relax, and the barriers are the mean of its two interfaces'."}, "check_against_measurements": {"summary": "The barrier for holes was compared with five measured junctions (Schafranek et al., 2011; Treske et al., 2015; Baniecki et al., 2017; Kim et al., 2019; Hoffmann et al., 2026), which are too few for a verdict. Two of the five are photoemission values that their authors think 0.3 and 0.4 eV too small, and two more junctions were left out since laboratories disagree. Its mean error was 0.58 eV in a value, more than the measured values' mean size of 0.34 eV, and 0.43 eV in a change between two junctions, which beats predicting no change (0.73 eV) only through one of the five. Two barriers calculated as 1.1 eV were measured as 0.16 and 0.30 eV, and one calculated as −0.54 eV as 0.15 eV. HSE06, which hadn't been chosen beforehand, did better on the same five, with 0.37 eV in a value and 0.16 eV in a change. The barrier for electrons did worse than predicting no change, with a mean error of 1.2 eV on six junctions, whose values were derived from valence offsets and gaps, or from tunnelling fits that their authors call underestimates (Kim et al., 2017 and 2019; Cho et al., 2021). Alloys and the gaps are unchecked.", "properties": {"barrier for holes": {"bar": "missed, with too few cases, an error in a change of 0.43 eV, against a bar of 0.35 and 0.73 for predicting no change, and an error in a value of 0.58 eV, against a bar of 0.17", "least_change_taken_as_resolved": "0.75 eV"}}, "failed": {"barrier for electrons": "an error in a change of 0.83 eV, against a bar of 0.13 and 0.27 for predicting no change"}}, "warnings": "An alloy is one small ordered cell, the interfaces are undoped, and the atoms don't vibrate. Whether a layer could be grown, or would relax its strain, separate or take another structure, is untested. Each bulk layer keeps a centre of inversion, so a ferroelectric is calculated unpolarised. The superlattice's free planes can polarise. In five junctions with a titanate, barring their moves in the plane changed the r²SCAN line-up by up to 0.05 eV. Relaxed in the DFT code's r²SCAN, eleven alloys' lattice constants lay from 0.1% below to 0.8% above the interpolated ones, so an alloy's strains can be out by that much. Two B cations in equal amounts are in rock-salt order, whose gap may be far from a random alloy's. The layers share an AO plane at one interface and a BO₂ plane at the other, and the barriers are the mean of the two. Those planes leave no charge even where the cations' valences differ, so any electron gas is left out.", "definitions": "The barrier for electrons is the second layer's conduction edge less the first's, and that for holes is the first's valence edge less the second's. Of the four methods, the last is the result, and the only one that the check against measurements speaks of. The substrate only sets the lattice in the plane. Strain is positive under tension, against a lattice that in an alloy is interpolated linearly between calculated ones.", "barriers_from_the_first_layer_into_the_second_eV": {"r²SCAN": {"electrons": 2.661, "holes": -0.117}, "HSE06": {"electrons": 2.814, "holes": -0.066}, "dielectric-dependent hybrid": {"electrons": 2.956, "holes": 0.255}, "that hybrid with spin–orbit coupling": {"electrons": 2.993, "holes": 0.253}}, "calculated_alignment": "straddling (type I)", "layers": [{"material": "KNbO₃", "is_an_ordered_model_of_an_alloy": false, "strains_along_the_cell_vectors_in_the_plane_percent": [-2.26, -2.26], "principal_strains_in_the_plane_percent": [-2.26, -2.26], "strain_along_the_growth_percent": 0.91, "mean_bonds_A": {"Nb–O": 1.974}, "mean_B_O_B_angles_degrees": {"in the plane": 179.7, "across the plane": 179.9}, "electronic_permittivity_r2scan": 5.63, "share_of_exact_exchange": 0.178, "orbitals_of_the_edges_r2scan": {"valence": {"O 2p": 0.999}, "conduction": {"Nb 4d": 1.0}}, "gap_eV": {"r²SCAN": 2.002, "HSE06": 2.894, "dielectric-dependent hybrid": 3.028, "that hybrid with spin–orbit coupling": 2.983}, "structure_before_relaxing_A": {"symbols": ["O", "O", "O", "O", "O", "O", "O", "O", "O", "O", "O", "O", "Nb", "Nb", "Nb", "Nb", "K", "K", "K", "K"], "cell": [[5.524, 0.0, 0.0], [0.0, 5.524, 0.0], [0.0, 0.0, 8.102603]], "positions": [[1.2429, 1.5191, -0.202594], [4.0049, 1.2429, 0.202594], [1.5191, 4.2811, -0.202594], [4.2811, 4.0049, 0.202594], [0.276161, 0.0, 2.025651], [2.485839, 2.762, 2.025651], [1.2429, 1.5191, 4.253895], [4.0049, 1.2429, 3.848708], [1.5191, 4.2811, 4.253895], [4.2811, 4.0049, 3.848708], [-0.276161, 0.0, 6.076952], [3.038161, 2.762, 6.076952], [0.0, 0.0, 0.0], [2.762, 2.762, 0.0], [0.0, 0.0, 4.051302], [2.762, 2.762, 4.051302], [2.762, 0.0, 2.025651], [0.0, 2.762, 2.025651], [2.762, 0.0, 6.076952], [0.0, 2.762, 6.076952]]}, "structure_after_relaxing_A": {"symbols": ["O", "O", "O", "O", "O", "O", "O", "O", "O", "O", "O", "O", "Nb", "Nb", "Nb", "Nb", "K", "K", "K", "K"], "cell": [[5.524, 0.0, 0.0], [0.0, 5.524, 0.0], [0.0, 0.0, 8.064634]], "positions": [[1.378053, 1.383935, 8.0637], [4.140053, 1.378065, 0.000934], [1.383947, 4.145935, 8.0637], [4.145947, 4.140065, 0.000934], [0.001094, 0.00026, 2.016159], [2.760906, 2.76226, 2.016159], [1.378053, 1.383935, 4.033251], [4.140053, 1.378065, 4.031383], [1.383947, 4.145935, 4.033251], [4.145947, 4.140065, 4.031383], [5.522906, -0.00026, 6.048476], [2.763094, 2.76174, 6.048476], [0.0, -0.0, 0.0], [2.762, 2.762, 0.0], [0.0, -0.0, 4.032317], [2.762, 2.762, 4.032317], [2.762119, 2.6e-05, 2.016159], [-0.000119, 2.762026, 2.016159], [2.761881, -2.6e-05, 6.048476], [0.000119, 2.761974, 6.048476]]}}, {"material": "CaZrO₃", "is_an_ordered_model_of_an_alloy": false, "strains_along_the_cell_vectors_in_the_plane_percent": [-2.59, -2.59], "principal_strains_in_the_plane_percent": [-2.59, -2.59], "strain_along_the_growth_percent": 1.8, "mean_bonds_A": {"Zr–O": 2.082}, "mean_B_O_B_angles_degrees": {"in the plane": 143.2, "across the plane": 146.9}, "electronic_permittivity_r2scan": 4.27, "share_of_exact_exchange": 0.234, "orbitals_of_the_edges_r2scan": {"valence": {"O 2p": 0.987, "Zr 4p": 0.01}, "conduction": {"O 2p": 0.037, "Zr 4d": 0.962}}, "gap_eV": {"r²SCAN": 4.546, "HSE06": 5.642, "dielectric-dependent hybrid": 6.239, "that hybrid with spin–orbit coupling": 6.229}, "structure_before_relaxing_A": {"symbols": ["O", "O", "O", "O", "O", "O", "O", "O", "O", "O", "O", "O", "Zr", "Zr", "Zr", "Zr", "Ca", "Ca", "Ca", "Ca"], "cell": [[5.524, 0.0, 0.0], [0.0, 5.524, 0.0], [0.0, 0.0, 8.14738]], "positions": [[1.2429, 1.5191, -0.203685], [4.0049, 1.2429, 0.203685], [1.5191, 4.2811, -0.203685], [4.2811, 4.0049, 0.203685], [0.2762, 0.0, 2.036845], [2.4858, 2.762, 2.036845], [1.2429, 1.5191, 4.277374], [4.0049, 1.2429, 3.870005], [1.5191, 4.2811, 4.277374], [4.2811, 4.0049, 3.870005], [-0.2762, 0.0, 6.110535], [3.0382, 2.762, 6.110535], [0.0, 0.0, 0.0], [2.762, 2.762, 0.0], [0.0, 0.0, 4.07369], [2.762, 2.762, 4.07369], [2.762, 0.0, 2.036845], [0.0, 2.762, 2.036845], [2.762, 0.0, 6.110535], [0.0, 2.762, 6.110535]]}, "structure_after_relaxing_A": {"symbols": ["O", "O", "O", "O", "O", "O", "O", "O", "O", "O", "O", "O", "Zr", "Zr", "Zr", "Zr", "Ca", "Ca", "Ca", "Ca"], "cell": [[5.524, 0.0, 0.0], [0.0, 5.524, 0.0], [0.0, 0.0, 8.164009]], "positions": [[1.05822, 1.699991, 7.699734], [3.82022, 1.062009, 0.464274], [1.70378, 4.461991, 7.699734], [4.46578, 3.824009, 0.464274], [0.56813, 0.210484, 2.041002], [2.19387, 2.972484, 2.041002], [1.05822, 1.699991, 4.546279], [3.82022, 1.062009, 3.61773], [1.70378, 4.461991, 4.546279], [4.46578, 3.824009, 3.61773], [4.95587, -0.210484, 6.123006], [3.33013, 2.551516, 6.123006], [0.0, 0.0, -0.0], [2.762, 2.762, -0.0], [0.0, 0.0, 4.082004], [2.762, 2.762, 4.082004], [2.823277, -0.2643, 2.041002], [-0.061277, 2.4977, 2.041002], [2.700723, 0.2643, 6.123006], [0.061277, 3.0263, 6.123006]]}}], "superlattice": {"thicknesses_A": {"CaZrO₃": 22.5, "KNbO₃": 26.2}, "atoms_held": [1, 3, 6, 8, 11, 14, 17, 20, 23, 26, 29, 31, 34, 36, 39, 42, 45, 48, 51, 53, 56, 59, 63, 66, 70, 73, 76, 79, 82, 85, 89, 92, 95, 98, 102, 105, 108, 111, 115, 118], "structure_before_relaxing_A": {"symbols": ["O", "O", "O", "O", "O", "O", "O", "O", "O", "O", "O", "O", "O", "O", "O", "O", "O", "O", "O", "O", "O", "O", "O", "O", "O", "O", "O", "O", "O", "O", "O", "O", "O", "Zr", "Zr", "Zr", "Zr", "Zr", "Zr", "Zr", "Zr", "Zr", "Zr", "Zr", "Ca", "Ca", "Ca", "Ca", "Ca", "Ca", "Ca", "Ca", "Ca", "Ca", "Ca", "O", "O", "O", "O", "O", "O", "O", "O", "O", "O", "O", "O", "O", "O", "O", "O", "O", "O", "O", "O", "O", "O", "O", "O", "O", "O", "O", "O", "O", "O", "O", "O", "O", "O", "O", "O", "O", "O", "O", "Nb", "Nb", "Nb", "Nb", "Nb", "Nb", "Nb", "Nb", "Nb", "Nb", "Nb", "Nb", "Nb", "K", "K", "K", "K", "K", "K", "K", "K", "K", "K", "K", "K", "K"], "cell": [[5.524, 0.0, 0.0], [0.0, 5.524, 0.0], [0.0, 0.0, 48.661085]], "positions": [[1.05822, 1.699991, 48.196811], [1.05822, 1.699991, 7.699734], [1.05822, 1.699991, 15.863743], [3.82022, 1.062009, 8.628283], [3.82022, 1.062009, 16.792292], [1.70378, 4.461991, 48.196811], [1.70378, 4.461991, 7.699734], [1.70378, 4.461991, 15.863743], [4.46578, 3.824009, 8.628283], [4.46578, 3.824009, 16.792292], [0.56813, 0.210484, 2.041002], [0.56813, 0.210484, 10.205011], [0.56813, 0.210484, 18.36902], [2.19387, 2.972484, 2.041002], [2.19387, 2.972484, 10.205011], [2.19387, 2.972484, 18.36902], [1.05822, 1.699991, 4.546279], [1.05822, 1.699991, 12.710288], [1.05822, 1.699991, 20.874297], [3.82022, 1.062009, 3.61773], [3.82022, 1.062009, 11.781739], [3.82022, 1.062009, 19.945748], [1.70378, 4.461991, 4.546279], [1.70378, 4.461991, 12.710288], [1.70378, 4.461991, 20.874297], [4.46578, 3.824009, 3.61773], [4.46578, 3.824009, 11.781739], [4.46578, 3.824009, 19.945748], [4.95587, 5.313516, 6.123006], [4.95587, 5.313516, 14.287015], [3.33013, 2.551516, 6.123006], [3.33013, 2.551516, 14.287015], [3.33013, 2.551516, 22.451024], [0.0, 0.0, 0.0], [0.0, 0.0, 8.164009], [0.0, 0.0, 16.328018], [2.762, 2.762, 8.164009], [2.762, 2.762, 16.328018], [0.0, 0.0, 4.082004], [0.0, 0.0, 12.246013], [0.0, 0.0, 20.410022], [2.762, 2.762, 4.082004], [2.762, 2.762, 12.246013], [2.762, 2.762, 20.410022], [2.823277, 5.2597, 2.041002], [2.823277, 5.2597, 10.205011], [2.823277, 5.2597, 18.36902], [5.462723, 2.4977, 2.041002], [5.462723, 2.4977, 10.205011], [5.462723, 2.4977, 18.36902], [2.700723, 0.2643, 6.123006], [2.700723, 0.2643, 14.287015], [0.061277, 3.0263, 6.123006], [0.061277, 3.0263, 14.287015], [0.061277, 3.0263, 22.451024], [1.378053, 1.383935, 24.466249], [1.378053, 1.383935, 32.530883], [1.378053, 1.383935, 40.595517], [4.140053, 1.378065, 24.468117], [4.140053, 1.378065, 32.532751], [4.140053, 1.378065, 40.597385], [4.140053, 1.378065, 0.000934], [1.383947, 4.145935, 24.466249], [1.383947, 4.145935, 32.530883], [1.383947, 4.145935, 40.595517], [4.145947, 4.140065, 24.468117], [4.145947, 4.140065, 32.532751], [4.145947, 4.140065, 40.597385], [4.145947, 4.140065, 0.000934], [0.001094, 0.00026, 26.483342], [0.001094, 0.00026, 34.547976], [0.001094, 0.00026, 42.61261], [2.760906, 2.76226, 26.483342], [2.760906, 2.76226, 34.547976], [2.760906, 2.76226, 42.61261], [1.378053, 1.383935, 28.500434], [1.378053, 1.383935, 36.565068], [1.378053, 1.383935, 44.629702], [4.140053, 1.378065, 28.498566], [4.140053, 1.378065, 36.5632], [4.140053, 1.378065, 44.627834], [1.383947, 4.145935, 28.500434], [1.383947, 4.145935, 36.565068], [1.383947, 4.145935, 44.629702], [4.145947, 4.140065, 28.498566], [4.145947, 4.140065, 36.5632], [4.145947, 4.140065, 44.627834], [5.522906, 5.52374, 22.451025], [5.522906, 5.52374, 30.515659], [5.522906, 5.52374, 38.580293], [5.522906, 5.52374, 46.644927], [2.763094, 2.76174, 30.515659], [2.763094, 2.76174, 38.580293], [2.763094, 2.76174, 46.644927], [0.0, 0.0, 24.467183], [0.0, 0.0, 32.531817], [0.0, 0.0, 40.596451], [2.762, 2.762, 24.467183], [2.762, 2.762, 32.531817], [2.762, 2.762, 40.596451], [2.762, 2.762, -0.0], [0.0, 0.0, 28.4995], [0.0, 0.0, 36.564134], [0.0, 0.0, 44.628768], [2.762, 2.762, 28.4995], [2.762, 2.762, 36.564134], [2.762, 2.762, 44.628768], [2.762119, 2.6e-05, 26.483342], [2.762119, 2.6e-05, 34.547976], [2.762119, 2.6e-05, 42.61261], [5.523881, 2.762026, 26.483342], [5.523881, 2.762026, 34.547976], [5.523881, 2.762026, 42.61261], [2.761881, 5.523974, 22.451025], [2.761881, 5.523974, 30.515659], [2.761881, 5.523974, 38.580293], [2.761881, 5.523974, 46.644927], [0.000119, 2.761974, 30.515659], [0.000119, 2.761974, 38.580293], [0.000119, 2.761974, 46.644927]]}, "structure_after_relaxing_A": {"symbols": ["O", "O", "O", "O", "O", "O", "O", "O", "O", "O", "O", "O", "O", "O", "O", "O", "O", "O", "O", "O", "O", "O", "O", "O", "O", "O", "O", "O", "O", "O", "O", "O", "O", "Zr", "Zr", "Zr", "Zr", "Zr", "Zr", "Zr", "Zr", "Zr", "Zr", "Zr", "Ca", "Ca", "Ca", "Ca", "Ca", "Ca", "Ca", "Ca", "Ca", "Ca", "Ca", "O", "O", "O", "O", "O", "O", "O", "O", "O", "O", "O", "O", "O", "O", "O", "O", "O", "O", "O", "O", "O", "O", "O", "O", "O", "O", "O", "O", "O", "O", "O", "O", "O", "O", "O", "O", "O", "O", "O", "Nb", "Nb", "Nb", "Nb", "Nb", "Nb", "Nb", "Nb", "Nb", "Nb", "Nb", "Nb", "Nb", "K", "K", "K", "K", "K", "K", "K", "K", "K", "K", "K", "K", "K"], "cell": [[5.524, 0.0, 0.0], [0.0, 5.524, 0.0], [0.0, 0.0, 48.661085]], "positions": [[1.099983, 1.753105, 48.615923], [1.05822, 1.699991, 7.699734], [1.053814, 1.693501, 15.840197], [3.82022, 1.062009, 8.628283], [3.778527, 1.037709, 16.744234], [1.744968, 4.456319, 48.617741], [1.70378, 4.461991, 7.699734], [1.68063, 4.45445, 15.866302], [4.46578, 3.824009, 8.628283], [4.45251, 3.827776, 16.83003], [0.478236, 0.179447, 2.088719], [0.56813, 0.210484, 10.205011], [0.524396, 0.256652, 18.347027], [2.296996, 2.92376, 2.054235], [2.19387, 2.972484, 10.205011], [2.209108, 2.911599, 18.347863], [1.065872, 1.675968, 4.554261], [1.05822, 1.699991, 12.710288], [0.943756, 1.81345, 20.857568], [3.765317, 0.996213, 3.670451], [3.82022, 1.062009, 11.781739], [3.853651, 1.121353, 19.899319], [1.690281, 4.436298, 4.543065], [1.70378, 4.461991, 12.710288], [1.754287, 4.531123, 20.483689], [4.515402, 3.762199, 3.673578], [4.46578, 3.824009, 11.781739], [4.462793, 3.834574, 20.1717], [4.9401, 5.303931, 6.142753], [4.95587, 5.313516, 14.287015], [3.337922, 2.542741, 6.134301], [3.33013, 2.551516, 14.287015], [3.085849, 2.774908, 22.54035], [0.021939, -0.028342, 0.079154], [0.0, 0.0, 8.164009], [-0.024172, 0.015808, 16.312116], [2.762, 2.762, 8.164009], [2.756736, 2.761301, 16.311871], [-0.030993, -0.003668, 4.128988], [0.0, 0.0, 12.246013], [0.037301, 0.021735, 20.358948], [2.782984, 2.75429, 4.103536], [2.762, 2.762, 12.246013], [2.689957, 2.739531, 20.369021], [2.772195, 5.278968, 2.016544], [2.823277, 5.2597, 10.205011], [2.776647, 5.267438, 18.371317], [5.504302, 2.531818, 2.02152], [5.462723, 2.4977, 10.205011], [5.428396, 2.543855, 18.441123], [2.686748, 0.263023, 6.114797], [2.700723, 0.2643, 14.287015], [0.067811, 3.021945, 6.118554], [0.061277, 3.0263, 14.287015], [-0.070508, 2.980971, 22.502873], [1.202409, 1.564792, 24.278464], [1.378053, 1.383935, 32.530883], [1.389313, 1.395399, 40.587579], [3.988877, 1.209545, 24.56796], [4.140053, 1.378065, 32.532751], [4.14356, 1.397827, 40.600765], [3.865199, 1.212312, 0.415081], [1.510916, 4.245686, 24.42157], [1.383947, 4.145935, 32.530883], [1.392871, 4.149485, 40.586855], [4.33581, 3.95666, 24.586442], [4.145947, 4.140065, 32.532751], [4.141135, 4.146156, 40.600413], [4.348012, 3.893394, 0.436062], [0.07996, 0.017018, 26.501017], [0.001094, 0.00026, 34.547976], [0.022146, 0.012718, 42.580456], [2.725194, 2.734259, 26.504192], [2.760906, 2.76226, 34.547976], [2.745093, 2.77756, 42.628368], [1.400769, 1.372378, 28.544554], [1.378053, 1.383935, 36.565068], [1.39247, 1.396343, 44.654605], [4.165636, 1.386992, 28.505705], [4.140053, 1.378065, 36.5632], [4.145886, 1.402495, 44.584585], [1.388319, 4.134401, 28.533381], [1.383947, 4.145935, 36.565068], [1.373875, 4.14615, 44.655205], [4.147506, 4.150647, 28.485632], [4.145947, 4.140065, 36.5632], [4.136717, 4.168972, 44.5862], [5.373997, 5.347995, 22.552972], [5.521399, 5.518613, 30.522971], [5.522906, 5.52374, 38.580293], [5.444575, 5.538164, 46.600921], [2.780022, 2.763238, 30.524538], [2.763094, 2.76174, 38.580293], [2.876336, 2.769886, 46.70632], [-0.017919, 0.087802, 24.476745], [0.0, 0.0, 32.531817], [-0.000778, 0.004484, 40.633597], [2.7936, 2.842286, 24.473917], [2.762, 2.762, 32.531817], [2.759018, 2.766719, 40.546159], [2.708828, 2.752087, -2e-06], [0.018496, -0.00603, 28.513407], [0.0, 0.0, 36.564134], [0.01661, 0.044659, 44.686865], [2.774262, 2.75245, 28.509757], [2.762, 2.762, 36.564134], [2.788623, 2.806102, 44.559036], [2.776201, -0.008468, 26.54127], [2.762119, 2.6e-05, 34.547976], [2.76781, 0.020047, 42.60096], [5.547994, 2.767166, 26.542832], [5.523881, 2.762026, 34.547976], [5.531065, 2.77991, 42.601361], [2.740326, 5.62612, 22.471978], [2.76997, 5.520757, 30.526798], [2.761881, 5.523974, 38.580293], [2.770314, 5.575292, 46.591438], [0.006891, 2.759682, 30.526578], [0.000119, 2.761974, 38.580293], [0.006433, 2.813297, 46.589763]]}}, "run_times": ["r²SCAN relaxation of a strained layer in the DFT code, 4 runs (20 atoms): 18 to 101 s each on 16 vCPUs (AMD EPYC).", "r²SCAN bands and permittivity of a strained layer in the DFT code, 2 runs (20 atoms): 83 to 104 s each on 16 vCPUs (Intel Xeon).", "r²SCAN, HSE06, dielectric-dependent hybrid and spin–orbit levels of a strained layer in the DFT code, 2 runs (20 atoms): 104 to 105 s each on 16 vCPUs (AMD EPYC).", "r²SCAN relaxation of the superlattice (120 atoms): 265 s on 16 vCPUs (Intel Xeon)."]}